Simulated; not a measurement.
{"formula": "Na4La3BiS8", "space_group": "R-3m", "property": "refractive index and optical absorption", "method": {"name": "r²SCAN+rVV10 by independent particles, moved to HSE06's gap, without excitons, local fields, phonons or spin–orbit coupling", "program": "dft", "known_error": "In our tests on 54 crystals with direct gaps over 1.2 eV, it missed the refractive index measured below the gap by 3% on average, while Abbe numbers were about a quarter too high, and absorption near the edge was often only half the measured."}, "notes": ["If p, d or f levels of Bi form a band edge, spin–orbit coupling mixes them, which can brighten a weak or forbidden transition, though not one that parity forbids, and can shrink the spread between polarisations. r²SCAN+rVV10 misplaces the f levels of La, so the transitions from or to them are unreliable.", "The onsets share the error of HSE06's gap. In our tests on 56 compounds of Tl, Pb or Bi, HSE06 without spin–orbit coupling missed the measured gap by 0.5 eV on average, and was usually too wide.", "Coordinates of k are in the reciprocal axes of the conventional cell.", "The remaining notes are on the crystal's structure and ground state.", "Without spin–orbit coupling, the gap in r²SCAN+rVV10 of a compound of Pb, Bi or Po can be far wider than the real one, as it is in PbTe and Bi₂Te₃.", "With spin–orbit coupling a gap in r²SCAN+rVV10 is usually too narrow, so it needn't be nearer the real one than the gap without."], "caution": "Some of these results are doubtful; see the notes after them.", "values": {"refractive_index_at_long_wavelengths": 2.38, "electronic_permittivity": 5.66, "refractive_index_at_589_nm": 2.53, "refractive_index_at_589_nm_by_polarisation": {"across c": 2.59, "along c": 2.41}, "birefringence_at_long_wavelengths": 0.146, "birefringence_at_589_nm": 0.184, "abbe_number": 12, "onset_of_direct_absorption_at_1_per_μm_eV": 3.61, "onset_above_band_gap_eV": 0.44, "onset_of_direct_absorption_at_10_per_μm_eV": 3.77, "direct_absorption_at_589_nm_per_μm": 0, "efficiency_of_an_ideal_solar_cell_0.5_μm_thick_by_direct_absorption_percent": 0.7}, "structure": {"cell": {"a": 8.325, "c": 19.748}, "sites": [["Na", "3a", 0, 0, 0], ["Na", "9e", 0.5, 0, 0], ["La", "9d", 0.5, 0, 0.5], ["Bi", "3b", 0, 0, 0.5], ["S", "6c", 0, 0, 0.2465], ["S", "18h", 0.1643, 0.8357, 0.5799]], "relaxed_in": "r²SCAN+rVV10", "starting_structure": "a calculated one from the Alexandria database"}, "ground_state": {"method": "r²SCAN+rVV10", "program": "dft", "energy_above_hull_meV_per_atom": 1, "magnetic_order": "none"}, "notes_on_the_results": {"notes": ["Every transition is moved up by 0.45 eV, which makes the least direct gap 3.56 eV, as in HSE06. The band gap in HSE06 is 3.18 eV, and without phonons nothing is absorbed between the two. The calculated cell is nearly 4 copies of a smaller one, whose bands it folds together, so the least direct gap here may be an indirect gap of that smaller cell.", "The transition across r²SCAN+rVV10's least direct gap, at the zone-boundary point k = (0, 0.5, 1) in this cell's folded zone, is weak: its Kane energy 2|p|²/m is 0.06 eV, as a mean over polarisations (0.07 across c and 0.03 along c). The first transition at that point whose mean Kane energy is 1 eV or more lies 0.31 eV higher.", "Some polarisation reaches 1 per μm at 3.61 eV, and at 3.71 eV all of them do, a spread of 0.10 eV. By axis, it is first reached at 3.61 eV across c and 3.71 eV along c.", "Up to 11 eV, the mean ε₂, smoothed by 0.1 eV, has peaks of 11 at 4.5 eV and 7.4 at 7.5 eV.", "Sunlight (AM1.5G) offers 1.1 mA/cm² above the band gap of 3.18 eV, of which a film 500 nm thick on a mirror, with no reflection at its front, absorbs 0.3 by direct transitions. With only the radiative loss of a perfect absorber with that gap, a film's efficiency would be 0.7%.", "Spin–orbit coupling, which is left out, narrows the band gap by 0.41 eV, and may move the onsets by as much. A solar cell's efficiency could be far from this one."]}, "run_times": {"this_property": ["HSE06 single point with band energies (16 atoms, 3×3×3 k-mesh, bands at 3 k-points): 29 s on 16 vCPUs (Intel Xeon).", "r²SCAN+rVV10 single point with independent-particle optics (16 atoms, 50 k-points, 175 bands, k·p interpolation between the k-points): 2.3 min on 4 vCPUs (Intel Xeon).", "r²SCAN+rVV10 single point with independent-particle optics (16 atoms, 50 k-points, 1 k-point for the optics, 69 empty bands): 54 s on 4 vCPUs (Intel Xeon).", "Together these used 21 vCPU-minutes."]}}